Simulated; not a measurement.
{"formula": "Ni7Ir2Cu2", "space_group": "P-1", "property": "band gap", "method": {"name": "HSE06, without phonons or spin–orbit coupling", "program": "dft", "known_error": "In our tests HSE06 closed several narrow gaps, of up to 0.3 eV, and an optical one of 0.75 eV. A zero can also be false where the real crystal has a lower symmetry."}, "notes": ["The remaining notes are on the crystal's structure and ground state.", "r²SCAN can give a metal moments that are too large, or that the real one lacks, and can choose the wrong order."], "structure": {"cell": {"a": 4.381, "b": 5.643, "c": 5.698, "alpha": 107.73, "beta": 97.01, "gamma": 104.88}, "sites": [["Ni", "1a", 0, 0, 0], ["Ni", "2i", 0.1818, 0.735, 0.6427], ["Ni", "2i", 0.2739, 0.0862, 0.4567], ["Ni", "2i", 0.4617, 0.8245, 0.0952], ["Ir", "2i", 0.3636, 0.4504, 0.2729], ["Cu", "2i", 0.0831, 0.3564, 0.8143]], "relaxed_in": "r²SCAN", "starting_structure": "a calculated one from the Alexandria database"}, "values": {"band_gap_eV": 0.0}, "ground_state": {"method": "r²SCAN", "program": "dft", "energy_above_hull_meV_per_atom": 52, "band_gap_eV": 0.0, "band_gap_with_spin_orbit_eV": 0.0, "magnetic_order": "ferromagnetic"}, "notes_on_the_results": {"notes": ["Neither spin has a gap at the Fermi level in HSE06."]}, "run_times": {"this_property": ["HSE06 single point with band energies (11 atoms, 120 k-points, bands at 14 k-points, spin-polarised): 3.8 min on 16 vCPUs (Intel Xeon).", "HSE06 single point (11 atoms, 120 k-points, spin-polarised): 3.2 min on 16 vCPUs (Intel Xeon).", "Together these used 1.8 vCPU-hours."]}}